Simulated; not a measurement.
{"material": "amorphous SiO₂/largely crystalline HfO₂ with an oxide layer of 50% Al and 50% Lu", "family": "dipole layers between amorphous silica and largely crystalline hafnia", "design": {"dopant": "Al", "codopant": "Lu", "share": 50}, "added_cations_1e14_per_cm2": {"Al": 3.63, "Lu": 3.63}, "method": "Learned potentials made this structure. NEP89 quenched the two films, and PET-MAD relaxed them, and then, with every mass set to 25 u, melted the middle of the stack at 5000 K, held it at 3200 K for 4.5 ps, cooled it to 1400 K in 9 ps and then to 100 K, and relaxed it. r²SCAN at 500 eV (PAW, Γ point, dipole correction) then relaxed it for up to 12 steps, towards 0.12 eV/Å. Atoms tagged 0 stayed where the potentials put them, and those tagged 2 moved as one body. The undoped stacks' and crystalline oxides' values were calculated beforehand in the DFT code, with the same PAW files. A threshold shift is the vacuum step of a blank, which is the same stack with a layer of HfO₂, less this stack's.", "check_against_measurements": "This method missed its check: for six elements, differences between mean shifts were 0.32 V off, where 0.25 was allowed and predicting no change gives 0.44. That supports a large change's direction, and not its size. The other quantities are unchecked. Measured with Al alone, in other stacks: +40 mV for each 10¹⁴/cm² (Suarez-Segovia et al., IEEE Electron Device Letters), and +0.12 V for 0.56 nm of its oxide (Zheng et al., IEEE Transactions on Electron Devices, 2022). No measured shift was compared for Lu.", "limits": "There is no silicon channel, gate metal or fixed charge, and the layer was put at the interface by hand. The potentials have no explicit long-range electrostatics. PET-MAD's energies favour large dipoles more than r²SCAN's do, so it probably exaggerates differences between layers. The slab's free faces can set its gap. The melt's height is fixed by an assumed volume for each oxide, which the added thickness mostly repeats.", "note": "This is one small glass. Its step scatters from glass to glass by 0.6 to 1.2 V, depending on the layer, so only the mean of many is a prediction. A state's shares are as the DFT code divides it among the atoms, and another division would give other shares.", "zero_of_the_shifts": "The blank only adds HfO₂ to HfO₂, which should shift nothing, yet its vacuum step lies 0.26 ± 0.05 V from that of the stack with no layer, for an unknown cause. So the zero of these shifts is unsure by about that much, and those from the blank were mostly more negative than the measured ones. This layer's mean shift is negative from the blank and positive from the stack with no layer, so the calculation doesn't show which way it moves a threshold.", "threshold_shift_of_all_cells_V": {"mean": -0.135, "standard_error": 0.084, "cells": 128, "mean_from_the_stack_with_no_layer": 0.13}, "r2SCAN": {"vacuum_step_hafnia_less_silica_eV": -2.238, "slab_gap_eV": 3.647, "highest_filled_state_shares": {"O": 0.95, "Si": 0.03, "Hf": 0.0, "Al": 0.01, "Lu": 0.01}, "lowest_empty_state_shares": {"O": 0.39, "Si": 0.0, "Hf": 0.61, "Al": 0.0, "Lu": 0.0}, "threshold_shift_V": 0.332, "largest_force_left_eV_per_angstrom": 0.07, "dopants": {"Al": {"effective_coordination_number": 4.05, "oxygen_bond_angstrom": 1.781, "share_of_its_oxygens_on_Si": 0.69, "share_of_its_oxygens_on_Hf": 0.25}, "Lu": {"effective_coordination_number": 5.42, "oxygen_bond_angstrom": 2.223, "share_of_its_oxygens_on_Si": 0.55, "share_of_its_oxygens_on_Hf": 0.68}}, "Si_O_Si_bridges": 37, "oxygens_on_one_Si": 22, "O_O_bonds": 0}, "structure_from_the_learned_potentials": {"cell_angstrom": [10.5, 10.5, 29.0], "elements": "O O O O O Si O Si O O O O Si O Si O Si O Si O O O O Si O Si Si Si O Si O O O Si O Si Si O Si Si O O Si O O Si O Si O O O O O O O Si Si O O O O Si O O O O O O Si O O Si O Hf O O O O Hf Hf O O Hf O O Hf O O Hf O Hf O O O O O Hf O Hf O O O O O O O Hf O O O Hf Hf Hf O O Hf O Hf Hf O O O Hf Hf Hf O O O O O O Hf Hf Hf O O Hf O O O O O O Hf O Al O O O Al Lu O Al O Lu O Lu O O Lu O O Al O", "tags": "00010111010101100110000000010110111000000010110111001100010111111011110112222121121122112121222212112222122121122112121222111122211211121111121211111111111111111111", "positions_angstrom": [[1.98, 3.914, 8.003], [7.871, 2.614, 8.121], [5.545, 5.747, 6.625], [6.774, 9.728, 10.033], [4.013, 0.08, 6.045], [0.288, 7.493, 14.195], [3.989, 5.584, 10.572], [2.623, 6.12, 15.123], [9.98, 6.447, 5.244], [9.824, 1.355, 12.849], [4.756, 4.007, 8.393], [2.778, 9.918, 13.774], [0.583, 4.335, 8.733], [4.948, 9.998, 12.329], [3.43, 9.469, 12.281], [0.914, 9.46, 8.983], [7.845, 2.907, 6.506], [7.116, 1.589, 11.843], [1.941, 0.162, 9.627], [8.814, 4.104, 5.985], [8.344, 1.584, 5.671], [6.611, 7.559, 8.302], [1.002, 4.284, 5.59], [5.262, 9.753, 6.661], [1.362, 9.98, 6.469], [8.335, 0.04, 6.193], [10.143, 5.045, 6.084], [8.728, 0.8, 11.861], [5.351, 8.254, 6.038], [7.571, 5.315, 16.261], [9.019, 1.063, 10.25], [2.798, 0.661, 8.297], [7.486, 3.899, 12.996], [6.494, 9.342, 16.375], [1.883, 7.569, 14.749], [9.176, 7.733, 5.882], [5.084, 4.227, 6.823], [10.095, 8.07, 7.179], [2.203, 3.553, 6.415], [0.196, 9.522, 7.534], [6.27, 3.27, 6.255], [4.989, 9.603, 8.248], [1.795, 3.017, 10.828], [9.394, 0.018, 7.448], [3.347, 3.059, 10.395], [4.474, 4.135, 10.008], [2.123, 1.965, 6.11], [4.469, 6.898, 11.423], [8.065, 9.91, 12.313], [6.983, 2.568, 18.034], [6.756, 10.362, 6.532], [8.835, 9.25, 5.264], [4.966, 7.894, 10.267], [10.383, 9.082, 14.189], [10.26, 2.956, 8.906], [2.582, 0.539, 6.698], [6.294, 7.138, 6.755], [2.693, 10.005, 10.917], [7.734, 7.048, 6.074], [5.553, 6.544, 12.548], [5.757, 3.707, 10.898], [7.111, 3.246, 11.599], [3.337, 7.825, 12.205], [7.868, 6.091, 17.64], [1.335, 1.528, 10.305], [10.331, 5.324, 7.686], [1.082, 4.477, 10.27], [8.302, 3.52, 10.533], [8.839, 2.455, 9.423], [1.501, 3.234, 12.372], [3.7, 4.014, 6.007], [5.885, 8.691, 9.238], [10.066, 7.088, 15.589], [1.731, 7.319, 22.229], [5.228, 0.636, 23.756], [10.48, 0.95, 21.93], [5.227, 3.443, 23.694], [3.751, 10.438, 17.13], [8.732, 2.069, 22.224], [5.375, 1.14, 18.329], [8.817, 2.286, 20.051], [1.728, 0.636, 23.752], [3.524, 3.664, 19.609], [1.508, 2.027, 15.888], [5.232, 8.696, 23.703], [5.232, 7.32, 22.233], [10.47, 4.984, 18.122], [3.608, 2.252, 18.098], [3.482, 9.985, 23.328], [1.393, 9.832, 16.333], [10.482, 9.987, 23.326], [4.95, 10.14, 19.625], [3.48, 0.951, 21.936], [8.731, 5.884, 23.754], [5.226, 5.883, 23.756], [6.985, 8.728, 21.751], [1.996, 1.025, 17.563], [10.48, 6.203, 21.934], [9.796, 8.972, 16.31], [5.161, 7.594, 20.046], [1.729, 5.883, 23.75], [3.48, 6.203, 21.934], [1.727, 3.444, 23.689], [6.98, 6.204, 21.941], [10.426, 2.275, 17.958], [3.474, 3.473, 21.739], [10.478, 4.732, 23.319], [1.737, 10.071, 19.207], [10.48, 8.724, 21.748], [8.747, 4.895, 19.883], [8.595, 1.2, 17.788], [3.476, 4.733, 23.32], [5.229, 2.069, 22.227], [5.955, 5.378, 16.214], [10.475, 7.498, 18.169], [6.982, 9.986, 23.332], [5.282, 2.328, 20.089], [1.729, 2.068, 22.22], [6.774, 8.914, 19.653], [1.734, 8.694, 23.698], [8.729, 3.445, 23.693], [10.475, 3.474, 21.736], [3.22, 9.04, 15.628], [1.757, 6.138, 18.376], [0.1, 8.893, 19.631], [7.325, 0.205, 19.139], [6.978, 3.477, 21.741], [6.981, 0.954, 21.943], [8.732, 8.696, 23.706], [5.503, 4.835, 19.515], [1.726, 7.583, 20.094], [6.979, 4.734, 23.325], [7.097, 3.692, 19.71], [3.408, 8.868, 19.565], [8.642, 7.728, 19.954], [8.735, 0.637, 23.754], [0.035, 3.513, 19.652], [1.758, 2.334, 20.024], [6.191, 8.428, 17.737], [7.857, 8.704, 15.827], [5.328, 8.995, 15.288], [3.489, 8.727, 21.746], [3.444, 5.069, 18.157], [8.732, 7.322, 22.234], [3.213, 7.723, 17.925], [6.484, 10.266, 11.639], [8.474, 3.962, 15.995], [10.307, 4.13, 14.193], [0.295, 6.418, 13.01], [8.601, 4.423, 14.167], [0.295, 3.808, 16.255], [9.592, 9.924, 18.252], [9.174, 6.245, 18.779], [7.86, 5.957, 14.746], [5.126, 6.332, 18.007], [9.424, 0.566, 15.982], [5.939, 6.932, 14.484], [1.757, 5.477, 16.337], [1.729, 4.836, 19.917], [0.532, 0.67, 14.398], [6.604, 0.414, 16.742], [2.6, 5.132, 13.895], [1.066, 4.766, 13.106], [3.994, 6.892, 15.535]]}, "structure_after_r2SCAN": {"cell_angstrom": [10.5, 10.5, 29.0], "elements": "O O O O O Si O Si O O O O Si O Si O Si O Si O O O O Si O Si Si Si O Si O O O Si O Si Si O Si Si O O Si O O Si O Si O O O O O O O Si Si O O O O Si O O O O O O Si O O Si O Hf O O O O Hf Hf O O Hf O O Hf O O Hf O Hf O O O O O Hf O Hf O O O O O O O Hf O O O Hf Hf Hf O O Hf O Hf Hf O O O Hf Hf Hf O O O O O O Hf Hf Hf O O Hf O O O O O O Hf O Al O O O Al Lu O Al O Lu O Lu O O Lu O O Al O", "tags": "00010111010101100110000000010110111000000010110111001100010111111011110112222121121122112121222212112222122121122112121222111122211211121111121211111111111111111111", "positions_angstrom": [[1.98, 3.914, 8.003], [7.871, 2.614, 8.121], [5.545, 5.747, 6.625], [6.722, 9.523, 10.111], [4.013, 0.08, 6.045], [0.301, 7.525, 13.829], [3.851, 5.465, 10.57], [2.594, 6.071, 14.785], [9.98, 6.447, 5.244], [9.808, 1.404, 12.707], [4.756, 4.007, 8.393], [2.709, 9.933, 13.636], [0.583, 4.335, 8.733], [4.96, 9.918, 12.311], [3.437, 9.429, 12.224], [0.914, 9.46, 8.983], [7.845, 2.907, 6.506], [7.081, 1.498, 11.749], [1.95, 0.118, 9.598], [8.814, 4.104, 5.985], [8.344, 1.584, 5.671], [6.611, 7.559, 8.302], [1.002, 4.284, 5.59], [5.262, 9.753, 6.661], [1.362, 9.98, 6.469], [8.335, 0.04, 6.193], [10.143, 5.045, 6.084], [8.718, 0.759, 11.778], [5.351, 8.254, 6.038], [7.472, 5.219, 15.936], [8.99, 1.0, 10.162], [2.798, 0.661, 8.297], [7.325, 3.807, 12.921], [6.377, 9.326, 15.999], [1.857, 7.546, 14.514], [9.176, 7.733, 5.882], [5.084, 4.227, 6.823], [10.095, 8.07, 7.179], [2.203, 3.553, 6.415], [0.196, 9.522, 7.534], [6.27, 3.27, 6.255], [4.989, 9.603, 8.248], [1.783, 2.887, 10.8], [9.394, 0.018, 7.448], [3.306, 2.931, 10.294], [4.406, 4.056, 9.975], [2.123, 1.965, 6.11], [4.384, 6.837, 11.278], [8.097, 9.873, 12.284], [6.878, 2.534, 17.642], [6.756, 10.362, 6.532], [8.835, 9.25, 5.264], [4.706, 7.786, 10.032], [10.445, 9.126, 13.821], [10.26, 2.956, 8.906], [2.582, 0.539, 6.698], [6.294, 7.138, 6.755], [2.742, 9.969, 10.853], [7.734, 7.048, 6.074], [5.621, 6.534, 12.248], [5.691, 3.606, 10.827], [7.037, 3.149, 11.518], [3.352, 7.779, 12.171], [7.704, 6.021, 17.316], [1.267, 1.432, 10.285], [10.331, 5.324, 7.686], [1.062, 4.42, 10.321], [8.285, 3.46, 10.53], [8.84, 2.426, 9.4], [1.545, 3.086, 12.351], [3.7, 4.014, 6.007], [5.801, 8.618, 9.223], [9.983, 7.14, 15.17], [1.612, 7.252, 21.806], [5.11, 0.569, 23.334], [10.362, 0.882, 21.508], [5.108, 3.376, 23.272], [3.637, 10.29, 17.146], [8.613, 2.002, 21.801], [5.285, 1.059, 18.009], [8.688, 2.24, 19.656], [1.61, 0.569, 23.329], [3.464, 3.657, 19.19], [1.493, 2.027, 15.636], [5.113, 8.629, 23.28], [5.113, 7.253, 21.811], [10.352, 4.944, 17.72], [3.538, 2.239, 17.72], [3.363, 9.917, 22.906], [1.306, 9.873, 16.09], [10.363, 9.919, 22.904], [4.914, 10.095, 19.404], [3.361, 0.883, 21.514], [8.612, 5.816, 23.331], [5.107, 5.815, 23.334], [6.866, 8.661, 21.329], [1.841, 1.085, 17.398], [10.361, 6.135, 21.512], [9.691, 9.018, 15.872], [5.025, 7.536, 19.599], [1.61, 5.815, 23.327], [3.361, 6.136, 21.511], [1.608, 3.376, 23.267], [6.861, 6.137, 21.519], [10.31, 2.226, 17.576], [3.355, 3.405, 21.317], [10.359, 4.665, 22.896], [1.588, 10.035, 18.928], [10.361, 8.656, 21.326], [8.659, 4.848, 19.505], [8.48, 1.156, 17.358], [3.358, 4.666, 22.898], [5.11, 2.001, 21.805], [5.869, 5.224, 15.859], [10.357, 7.431, 17.786], [6.863, 9.919, 22.91], [5.189, 2.292, 19.702], [1.61, 2.001, 21.798], [6.655, 8.86, 19.263], [1.615, 8.627, 23.275], [8.61, 3.377, 23.27], [10.356, 3.407, 21.313], [3.105, 8.939, 15.553], [1.622, 6.093, 17.996], [-0.018, 8.826, 19.219], [7.208, 0.146, 18.719], [6.86, 3.41, 21.319], [6.862, 0.886, 21.52], [8.613, 8.628, 23.283], [5.383, 4.776, 19.107], [1.651, 7.526, 19.666], [6.86, 4.666, 22.903], [6.998, 3.656, 19.297], [3.315, 8.904, 19.099], [8.533, 7.655, 19.565], [8.616, 0.57, 23.331], [-0.101, 3.472, 19.238], [1.633, 2.228, 19.527], [6.074, 8.398, 17.349], [7.722, 8.688, 15.412], [5.144, 8.978, 15.005], [3.37, 8.659, 21.324], [3.336, 5.082, 17.788], [8.613, 7.255, 21.812], [3.028, 7.736, 17.447], [6.496, 10.195, 11.652], [8.44, 3.917, 15.673], [10.261, 4.24, 13.814], [0.353, 6.49, 12.617], [8.56, 4.439, 13.873], [0.238, 3.767, 15.851], [9.47, 9.88, 17.859], [9.06, 6.202, 18.391], [7.802, 5.944, 14.477], [5.032, 6.289, 17.573], [9.328, 0.562, 15.598], [5.894, 6.928, 14.194], [1.679, 5.408, 15.954], [1.611, 4.752, 19.515], [0.729, 0.677, 14.061], [6.464, 0.393, 16.355], [2.588, 5.177, 13.495], [1.052, 4.793, 12.691], [3.974, 6.765, 15.286]]}, "run_times": ["melt and quench of 2 cells with the learned potential PET-MAD, 64 runs (164 atoms): 1,995 to 9,779 s each on 4 vCPUs (AMD EPYC, Intel Xeon).", "r²SCAN relaxation, 128 runs (164 atoms): 112 to 1,323 s each on 16 vCPUs (AMD EPYC, Intel Xeon).", "HSE06 single point, 4 runs (164 atoms): 465 to 847 s each on 16 vCPUs (AMD EPYC, Intel Xeon)."]}